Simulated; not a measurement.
{"formula": "LiAg3Pt2O6", "space_group": "C2/m", "property": "band gap", "method": {"name": "HSE06, without phonons or spin–orbit coupling, but for the values that name the coupling", "program": "dft", "known_error": "We have no test on such crystals, and in our tests on nine compounds of Pd, Pt or Ir without moments, none an oxide, fluoride or chloride, HSE06 missed the measured gap by 0.3 eV on average, either way."}, "notes": ["HSE06's band edges were sought on its k-mesh, at points where the ground state's bands lie at or near their edges, and where its own levels pointed to a narrower gap. So a place that symmetry doesn't fix is usually taken from those bands, and is only rough.", "The change that spin–orbit coupling makes to the gap is from HSE06 made self-consistent with it.", "Coordinates of k are in the reciprocal axes of the conventional cell."], "values": {"band_gap_eV": 2.27, "gap_type": "indirect", "valence_top_at": "zone-boundary point k = (0, 0, 0.5)", "conduction_bottom_at": "near k = (0.34, 1, −0.39)", "least_direct_gap_eV": 2.72, "least_direct_gap_at": "zone-boundary point k = (0.5, 0.5, −0.5)", "band_gap_with_spin_orbit_eV": 2.35, "least_direct_gap_with_spin_orbit_eV": 2.73}, "structure": {"cell": {"a": 5.292, "b": 9.168, "c": 6.472, "beta": 105.98}, "sites": [["Li", "2a", 0, 0, 0], ["Ag", "2d", 0, 0.5, 0.5], ["Ag", "4h", 0, 0.1719, 0.5], ["Pt", "4g", 0, 0.3333, 0], ["O", "4i", 0.3971, 0, 0.1638], ["O", "8j", 0.1157, 0.1707, 0.8362]], "relaxed_in": "r²SCAN", "starting_structure": "a calculated one, made by putting other elements into a structure from the Materials Project or the Crystallography Open Database and relaxing it with the learned potential PET-OMat"}, "ground_state": {"method": "r²SCAN", "program": "dft", "energy_above_hull_meV_per_atom": 0, "band_gap_eV": 1.18, "band_gap_with_spin_orbit_eV": 1.23, "magnetic_order": "none"}, "run_times": {"this_property": ["HSE06 single point with band energies, 2 runs (12 atoms): 21 s (30 k-points, bands at 2 k-points) and 34 s (100 k-points, bands at 6 k-points) on 16 vCPUs (Intel Xeon).", "HSE06+SOC single point with band energies (12 atoms, 30 k-points, bands at 2 k-points): 2.2 min on 16 vCPUs (Intel Xeon).", "Together these used 50 vCPU-minutes."]}}